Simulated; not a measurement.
{"formula": "Hf6C2ON3", "space_group": "C2/m", "property": "electric field gradients and quadrupole couplings", "method": {"name": "r²SCAN", "program": "dft", "known_error": "In our tests on 74 crystals, 83 quadrupole couplings of various elements lay typically 10% from the measured ones, and within 25% four times in five, though small ones can be far off."}, "notes": ["The gradients are for atoms at rest. Vzz is the tensor's principal value of largest size. A coupling is the size of eQVzz/h, for the isotope's tabulated quadrupole moment Q (Stone, IAEA, INDC(NDS)-0833, 2021). A site's number counts its element's sites in the structure's order.", "Spin–orbit coupling is left out, which can move the gradients at and beside Hf. In our tests it moved some heavy elements' by next to nothing, and Bi's in Bi₂Se₃ by over half."], "caution": "Some of these results are doubtful; see the notes after them.", "structure": {"cell": {"a": 5.612, "b": 9.713, "c": 5.595, "beta": 109.72}, "sites": [["Hf", "4i", 0.2657, 0, 0.7412], ["Hf", "8j", 0.2423, 0.325, 0.7527], ["C", "4g", 0, 0.3345, 0], ["O", "2a", 0, 0, 0], ["N", "2d", 0, 0.5, 0.5], ["N", "4h", 0, 0.1663, 0.5]], "relaxed_in": "r²SCAN", "starting_structure": "a calculated one from the Alexandria database"}, "values": {"sites": {"Hf1": {"Vzz_1e21_V_per_m2": 22.7, "asymmetry": 0.14, "isotope": "177Hf", "quadrupole_coupling_size_MHz": 1852, "highest_NQR_line_MHz": 396}, "Hf2": {"Vzz_1e21_V_per_m2": 22.9, "asymmetry": 0.15, "isotope": "177Hf", "quadrupole_coupling_size_MHz": 1866, "highest_NQR_line_MHz": 399}, "C": {"Vzz_1e21_V_per_m2": -0.2, "asymmetry": 0.61}, "O": {"Vzz_1e21_V_per_m2": 0.73, "asymmetry": 0.48, "isotope": "17O", "quadrupole_coupling_size_MHz": 0.451, "highest_NQR_line_MHz": 0.13}, "N1": {"Vzz_1e21_V_per_m2": -1.96, "asymmetry": 0.24, "Vzz_axis": "towards a neighbouring Hf", "isotope": "14N", "quadrupole_coupling_size_MHz": 0.97, "highest_NQR_line_MHz": 0.786}, "N2": {"Vzz_1e21_V_per_m2": 0.88, "asymmetry": 0.92, "Vzz_axis": "towards a neighbouring Hf", "isotope": "14N", "quadrupole_coupling_size_MHz": 0.434, "highest_NQR_line_MHz": 0.426}}}, "ground_state": {"method": "r²SCAN", "program": "dft", "energy_above_hull_meV_per_atom": 63, "magnetic_order": "none"}, "notes_on_the_results": {"notes": ["By Löwdin's projections, N1's p orbital along the axis of Vzz holds 1.45 electrons, and the two across it 1.40 each on average; N2's p orbital along the axis of Vzz holds 1.40 electrons, and the two across it 1.43 each on average. These counts move charge from anions to cations, so they compare only between sites with like neighbours, and to about 0.03 electron. In our tests an imbalance of under 0.2 electron followed the gradient poorly.", "At Hf1, Hf2, C and O, a coarser mesh of k-points may change the gradient by up to a quarter, or by 0.04 × 10²¹ V/m² where it is small.", "Where the asymmetry is near 1, Vzz's sign and axis say little."]}, "run_times": {"this_property": ["r²SCAN single point with electric field gradients, 2 runs (12 atoms): 17 s (600 k-points) and 33 s (1,584 k-points) on 16 vCPUs (AMD EPYC).", "r²SCAN single point (12 atoms, 600 k-points): 24 s on 16 vCPUs (AMD EPYC).", "Together these used 20 vCPU-minutes."]}}